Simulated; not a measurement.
{"formula": "Ba2ScIrO6", "space_group": "Fm-3m", "property": "phonon spectrum", "method": {"name": "harmonic phonons by finite displacements in r²SCAN", "program": "The DFT code for the forces and phonopy 4.13 for the interpolation, with our own scripts for the force constants and sums", "known_error": "In our tests on crystals that r²SCAN makes magnetic metals, the highest optical frequency at Γ, without any longitudinal shift, was typically 4% from the measured one and at worst 19% (12 crystals), but it gave a stable ferromagnet (hcp Co) a large imaginary mode in two programs."}, "notes": ["The force constants are from frozen waves at 3 distinct wavevectors, on a superlattice that is at least 11 Å across.", "The electrons are smeared by 0.15 eV, which weakens any anomaly that comes from the Fermi surface.", "The sums over the modes are given whether or not the crystal survives to each temperature, and leave out anharmonicity, thermal expansion, the electrons' part and the spins' part.", "The k-points can move a metal's low modes far: in our tests a denser mesh raised one by half in one metal, and made a large imaginary one real in another.", "The spectrum is that of this magnetic state, and weak moments that the real metal lacks could hide an instability.", "An instability that the Fermi surface causes between the calculated wavevectors could be missed, as could a weak one to a uniform strain.", "The Debye temperature is that of a Debye spectrum with the same mean frequency, and can lie far from the usual one, which rests on the sound waves.", "The dispersion's lines are in the reciprocal axes of the conventional cell, and run from Γ up to the wave that doubles the primitive cell. A point with * is interpolated, which is least sure for the lowest branches, and can make a real mode imaginary.", "The values leave out spin–orbit coupling.", "The remaining notes are on the crystal's structure and ground state.", "Without a U, r²SCAN can turn an insulating oxide or halide with moments into a metal.", "The magnetic orders were compared without spin–orbit coupling, which is strong on Ir, and can change which is lowest.", "r²SCAN can give a metal moments that are too large, or that the real one lacks, and can choose the wrong order."], "caution": "Some of these results are doubtful; see the notes after them.", "values": {"has_imaginary_modes": false, "highest_frequency_cm-1": 762, "optical_frequencies_at_gamma_cm-1": [121, 121, 121, 131, 131, 131, 149, 149, 149, 287, 287, 287, 313, 313, 313, 352, 352, 352, 367, 367, 367, 536, 536, 552, 552, 552, 762], "frequencies_at_zone_boundary_cm-1": {"X": [95, 96, 96, 106, 106, 124, 124, 128, 149, 169, 251, 266, 266, 269, 269, 312, 312, 331, 331, 335, 374, 374, 394, 409, 426, 518, 548, 548, 556, 708], "L": [96, 96, 96, 96, 106, 107, 149, 149, 172, 206, 206, 207, 251, 265, 265, 279, 325, 325, 334, 334, 365, 365, 372, 424, 510, 510, 551, 551, 569, 736]}, "dispersion_cm-1": {"(ζ, 0, 0)": {"ζ = 0": [0, 0, 0, 121, 121, 121, 131, 131, 131, 149, 149, 149, 287, 287, 287, 313, 313, 313, 352, 352, 352, 367, 367, 367, 536, 536, 552, 552, 552, 762], "ζ = 1/2*": [66, 66, 99, 109, 114, 114, 130, 130, 151, 158, 205, 205, 262, 280, 280, 310, 310, 324, 336, 336, 376, 376, 383, 388, 476, 542, 554, 554, 554, 736], "ζ = 1": [95, 96, 96, 106, 106, 124, 124, 128, 149, 169, 251, 266, 266, 269, 269, 312, 312, 331, 331, 335, 374, 374, 394, 409, 426, 518, 548, 548, 556, 708]}, "(ζ, ζ, 0)": {"ζ = 0": [0, 0, 0, 121, 121, 121, 131, 131, 131, 149, 149, 149, 287, 287, 287, 313, 313, 313, 352, 352, 352, 367, 367, 367, 536, 536, 552, 552, 552, 762], "ζ = 1/2*": [78, 84, 101, 109, 111, 112, 134, 146, 160, 204, 207, 208, 257, 264, 276, 300, 311, 331, 340, 346, 349, 355, 402, 411, 494, 499, 553, 559, 561, 731], "ζ = 1": [95, 96, 96, 106, 106, 124, 124, 128, 149, 169, 251, 266, 266, 269, 269, 312, 312, 331, 331, 335, 374, 374, 394, 409, 426, 518, 548, 548, 556, 708]}, "(ζ, ζ, ζ)": {"ζ = 0": [0, 0, 0, 121, 121, 121, 131, 131, 131, 149, 149, 149, 287, 287, 287, 313, 313, 313, 352, 352, 352, 367, 367, 367, 536, 536, 552, 552, 552, 762], "ζ = 1/4*": [57, 57, 93, 112, 115, 115, 138, 138, 138, 175, 182, 182, 275, 275, 275, 300, 321, 321, 340, 340, 358, 368, 368, 399, 523, 523, 552, 552, 564, 746], "ζ = 1/2": [96, 96, 96, 96, 106, 107, 149, 149, 172, 206, 206, 207, 251, 265, 265, 279, 325, 325, 334, 334, 365, 365, 372, 424, 510, 510, 551, 551, 569, 736]}}, "density_of_states": {"bin_width_cm-1": 40, "percent_of_modes": [0, 2, 18, 9, 4, 5, 11, 7, 13, 6, 5, 1, 4, 10, 1, 0, 0, 1, 3, 0]}, "mean_frequency_cm-1": 299, "mean_frequency_by_element_cm-1": {"Ba": 109, "Sc": 259, "Ir": 202, "O": 386}, "debye_temperature_of_the_mean_frequency_K": 574, "widest_gap_cm-1": 139, "branch_groups": [{"branches": 29, "range_cm-1": [0, 569], "kinetic_energy_percent": {"O": 59, "Ba": 21, "Ir": 10, "Sc": 10}}, {"branches": 1, "range_cm-1": [708, 762], "kinetic_energy_percent": {"O": 97}}], "zero_point_energy_meV_per_atom": 55.7, "vibrational_free_energy_meV_per_atom": {"50 K": 55, "100 K": 54, "200 K": 42, "298 K": 23, "600 K": -75, "1000 K": -261}, "vibrational_entropy_J_per_K_mol_atoms": {"50 K": 1.6, "100 K": 6.0, "200 K": 15.2, "298 K": 22.7, "600 K": 38.3, "1000 K": 50.7}, "isochoric_heat_capacity_J_per_K_mol_atoms": {"50 K": 3.7, "100 K": 9.5, "200 K": 17.0, "298 K": 20.5, "600 K": 23.6, "1000 K": 24.4}, "isochoric_specific_heat_at_298_K_J_per_g_K": 0.337, "mean_on_site_force_constant_N_per_m": {"Ba": 105, "Sc": 187, "Ir": 659, "O": 160}, "rms_displacement_along_one_axis_at_298_K_Å": {"Ba": 0.074, "Sc": 0.062, "Ir": 0.048, "O": 0.08}, "rms_displacement_along_one_axis_at_0_K_Å": {"Ba": 0.035, "Sc": 0.04, "Ir": 0.024, "O": 0.057}}, "structure": {"cell": {"a": 8.145}, "sites": [["Ba", "8c", 0.25, 0.25, 0.25], ["Sc", "4a", 0, 0, 0], ["Ir", "4b", 0.5, 0.5, 0.5], ["O", "24e", 0.2577, 0, 0]], "relaxed_in": "r²SCAN", "starting_structure": "a guess, made by putting other elements into a known structure and scaling its cell"}, "ground_state": {"method": "r²SCAN", "program": "dft", "energy_above_hull_meV_per_atom": 0, "magnetic_order": "ferromagnetic"}, "notes_on_the_results": {"notes": ["The zone's boundary is listed only where a wave doubles the cell. The softest mode there has 100% of its kinetic energy on Ba, and moves the atoms mostly along the wavevector. Ba moves furthest.", "It's calculated as a metal, without LO–TO splitting, so if the real crystal has a gap, the top of each band of modes may be too low.", "The forces are those of its calculated ferromagnetic order at 0 K.", "The remaining notes are on the crystal's structure and ground state.", "The crystal's relaxation began in space group P2_1/c with 20 atoms in the primitive cell, and ended within 0.03 Å of the higher symmetry of space group Fm-3m.", "The Ir ions lie on a symmetry axis and, by a rough count from the net moment, may have their d level partly filled. Uniform strains that split it led to no clearly lower state, but no run started from a Jahn–Teller distortion that alternates from ion to ion. So r²SCAN could have missed a gap that needs such a distortion, or an order of the orbitals or charges.", "By the formula's charges, its Ir has four 5d electrons, and in an octahedron spin–orbit coupling usually leaves such an ion with no moment (J = 0). So the real crystal may well have no moments on Ir, and no order of them. In our tests K₂OsBr₆ and Ba₂YIrO₆ kept their moments even with the coupling, though both are really non-magnetic (Warzanowski et al., doi:10.1103/PhysRevB.108.125120, 2023; and Hammerath et al., arXiv:1707.06027, 2017)."]}, "run_times": {"this_property": ["r²SCAN single point (10 atoms, 8×8×8 k-mesh, spin-polarised): 15 s on 4 vCPUs (Intel Xeon).", "r²SCAN single point, 12 runs (spin-polarised): from 44 s (10 atoms, 8×8×8 k-mesh) to 2.6 min (20 atoms, 256 k-points) on 16 vCPUs (Intel Xeon), summing to 20 min.", "phonopy, phonon spectrum and thermal properties from given force constants (10 atoms): 2 s on 4 vCPUs (Intel Xeon).", "phonopy, phonon density of states from given force constants (10 atoms): 2 s on 4 vCPUs (Intel Xeon).", "phonopy, phonon dispersion from given force constants (10 atoms): 1 s on 4 vCPUs (Intel Xeon).", "Together these used 5.2 vCPU-hours."]}}